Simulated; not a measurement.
{"formula": "CsV2P5O16", "space_group": "Pc", "property": "relaxed structure and formation energy", "method": {"name": "r²SCAN+U (U = 1 eV on V)", "program": "dft", "known_error": "On oxides and halides with a U in our tests, it missed measured formation enthalpies by 0.03 eV per atom and volumes by 1% on average. Its competing phases and elements may have used one too. Put on one zero, their energies agreed within 0.13 meV per atom in nine of ten, but about one magnetic run in fifty ended in another state."}, "notes": ["A learned potential took the relaxation's first steps, and DFT finished it. No distortion of lower symmetry was looked for, except any that an order of spins or orbitals brings, so the crystal may be unstable against one.", "The hull is built from a list of measured and predicted phases of these elements, in the same method. Most of those were relaxed by a learned potential and then loosely by DFT, which in a few left the potential's cell as it was.", "The energies of the metals with a U, and of O₂, F₂ and Cl₂, each have a shift that is fitted to measured formation enthalpies.", "A label such as V1 counts that element's sites, in the structure's order.", "The formation energy is relative to bcc Cs, V's fitted energy, black P (measured enthalpies usually start from red P or else from white P, which lies higher) and O₂'s fitted energy.", "Our list of phases has no other structure of this formula, so none was compared.", "In our tests on oxides, the gap in r²SCAN with a U missed measured ones by 0.5 eV on average, and was about as often too wide as too narrow.", "r²SCAN+U can choose the wrong magnetic order, or give one to a crystal that really has none."], "caution": "Some of these results are doubtful; see the notes after them.", "structure": {"cell": {"a": 7.564, "b": 9.461, "c": 10.293, "beta": 112.04}, "sites": [["Cs", "2a", -0.0011, 0.1964, -0.0003], ["V", "2a", 0.076, 0.3685, 0.6095], ["V", "2a", 0.6233, 0.1435, 0.2142], ["P", "2a", 0.3867, 0.1382, 0.6183], ["P", "2a", 0.4313, 0.2935, 0.8743], ["P", "2a", 0.4854, 0.4605, 0.2382], ["P", "2a", 0.7219, 0.127, 0.5488], ["P", "2a", 0.8752, 0.4188, 0.2718], ["O", "2a", 0.1907, 0.199, 0.5516], ["O", "2a", 0.2177, 0.2994, 0.8121], ["O", "2a", 0.315, 0.4785, 0.6241], ["O", "2a", 0.3901, 0.0188, 0.1431], ["O", "2a", 0.4837, 0.3071, 0.2705], ["O", "2a", 0.504, 0.2123, 0.7669], ["O", "2a", 0.5071, 0.1803, 0.5294], ["O", "2a", 0.5194, 0.4479, 0.8783], ["O", "2a", 0.5232, 0.2291, 0.0145], ["O", "2a", 0.668, 0.4962, 0.2038], ["O", "2a", 0.7024, 0.0699, 0.4053], ["O", "2a", 0.7711, 0.0117, 0.6585], ["O", "2a", 0.8449, 0.2603, 0.251], ["O", "2a", 0.8481, 0.2547, 0.596], ["O", "2a", 0.9534, 0.4604, 0.424], ["O", "2a", 0.986, 0.4708, 0.1873]], "relaxed_in": "r²SCAN+U (U = 1 eV on V)", "before_relaxation": {"source": "a calculated one from the Materials Project", "space_group": "Pc", "cell": {"a": 7.553, "b": 9.436, "c": 10.268, "beta": 112.02}, "sites": [["Cs", "2a", 0, 0.1956, 0], ["V", "2a", 0.0761, 0.3692, 0.6086], ["V", "2a", 0.6235, 0.143, 0.2142], ["P", "2a", 0.3867, 0.1387, 0.6182], ["P", "2a", 0.4303, 0.294, 0.8746], ["P", "2a", 0.4854, 0.4598, 0.2384], ["P", "2a", 0.7222, 0.1268, 0.5488], ["P", "2a", 0.8751, 0.4188, 0.2711], ["O", "2a", 0.1913, 0.2, 0.5506], ["O", "2a", 0.2169, 0.3002, 0.812], ["O", "2a", 0.315, 0.4797, 0.6241], ["O", "2a", 0.3896, 0.0183, 0.1426], ["O", "2a", 0.4842, 0.3063, 0.2711], ["O", "2a", 0.5025, 0.2127, 0.767], ["O", "2a", 0.5087, 0.1808, 0.5306], ["O", "2a", 0.5185, 0.4483, 0.8782], ["O", "2a", 0.5218, 0.2298, 0.0148], ["O", "2a", 0.6676, 0.4955, 0.2041], ["O", "2a", 0.7011, 0.0684, 0.4054], ["O", "2a", 0.772, 0.012, 0.6592], ["O", "2a", 0.8455, 0.2601, 0.2517], ["O", "2a", 0.8488, 0.2543, 0.5946], ["O", "2a", 0.9544, 0.4615, 0.4229], ["O", "2a", 0.9842, 0.4702, 0.1853]]}}, "values": {"formation_energy_eV_per_atom": -2.54, "energy_above_hull_meV_per_atom": 0, "band_gap_eV": 1.63, "gap_is_direct": false, "least_direct_gap_eV": 1.65, "density_g_per_cm3": 3.14, "volume_Å3_per_atom": 14.22, "magnetic_order": "ferromagnetic", "kind_of_order_is_decided_in_this_method": false, "net_moment_μB_per_formula_unit": 4.0, "dimensions_of_bonding": 3, "is_polar": true, "nearest_neighbours_Å": {"P–O": 1.48, "V–O": 1.92, "Cs–O": 3.13}, "neighbours": {"Cs": "15 O at 3.13 to 3.98 Å [1 more O at 4.12 Å]", "V1 and V2": "6 O at 1.92 to 2.08 Å [VO₆ octahedron, angles 86 to 99°]", "P1, P2, P3, P4 and P5": "4 O at 1.48 to 1.64 Å", "O1, O3, O9 and O14": "1 P at 1.48 to 1.50 Å and 1 V at 1.99 to 2.07 Å (P–O–V 129 to 173°)", "O2, O4, O11, O13, O15 and O16": "1 P at 1.50 to 1.53 Å, 1 V at 1.92 to 2.06 Å (P–O–V 121 to 148°) and 1 Cs at 3.13 to 3.33 Å", "O5": "1 P at 1.49 Å, 1 V at 2.08 Å (P–O–V 128°) and 1 Cs at 3.83 Å", "O6": "2 P at 1.60 and 1.61 Å (131° apart) and 1 Cs at 3.61 Å", "O7, O8 and O10": "2 P at 1.57 to 1.64 Å (123 to 128° apart)", "O12": "1 P at 1.51 Å, 1 V at 2.05 Å (P–O–V 136°) and 2 Cs at 3.41 and 3.72 Å"}, "shortest_distances_of_other_pairs_Å": {"Cs–P": 3.85}, "lowest_mixture_of_other_formulas": [{"formula": "VP3O9", "space_group": "Cc", "share_of_atoms": 0.542, "formation_energy_eV_per_atom": -2.471, "structure_is_from": "the Materials Project"}, {"formula": "CsVP2O7", "space_group": "P2_1/c", "share_of_atoms": 0.458, "formation_energy_eV_per_atom": -2.602, "structure_is_from": "the Materials Project"}], "energy_above_that_mixture_meV_per_atom": -9}, "notes_on_the_results": {"notes": ["Another state ties with parallel spins, which are shown by convention.", "The lowest orders that were compared lie within 1 meV per magnetic atom of each other, so in this method the crystal would order only below about 10 K, if at all, unless other pairs of spins couple more strongly.", "Through its 6 O, each V shares corners with 6 P. Through their 4 O, P1 to P3 each share corners with 2 V and 2 P (P–O–P 123 to 131°). Through their 4 O, P4 and P5 each share corners with 3 V and 1 P (P–O–P 126 to 128°). That count leaves out Cs.", "The relaxed crystal is itself among the listed phases, one from the Materials Project, and the Materials Project or the COD lists a sample in its space group.", "The magnetic order is undecided, since the lowest states are too close to rank with confidence.", "The gap depends on the order: in r²SCAN+U and on the same k-points, another state, with opposed spins and no net moment, has a gap that is 0.09 eV wider.", "Occupations of the d shells' natural orbitals, out of 1 for each spin, with U = 1 eV on V: V1, majority 0.99 × 2, 0.22, 0.21, 0.12 and minority 0.19 × 2, 0.09, 0.07, 0.06; V2, majority 0.99 × 2, 0.24, 0.19, 0.14 and minority 0.20, 0.18, 0.10, 0.06 × 2.", "The electrons with a U may settle in several states, and this is the lowest that a search found in this cell.", "The band gap is indirect, from the zone-boundary point k = (0.5, 0.5, 0) to Γ. Both edges of the gap belong to the majority spin. The least direct gap within one spin lies at the zone-boundary point k = (0.5, 0.5, 0). Here k is in the reciprocal axes of the conventional cell."]}, "run_times": {"relaxation_and_ground_state": ["The learned potential PET-OMat, first guess at the structure, which DFT may not use (48 atoms): 14 s on 4 vCPUs (Intel Xeon).", "r²SCAN+U single point, 29 runs: from 20 s (48 atoms, 12 k-points, spin-polarised, light settings) to 4.7 min (96 atoms, 36 k-points, spin-polarised) on 16 vCPUs (AMD EPYC), summing to 34 min.", "r²SCAN+U search for the lowest filling of the orbitals, 2 runs (48 atoms, spin-polarised, light settings): 72 s (6 k-points) and 5.3 min (4 k-points) on 4 vCPUs (AMD EPYC).", "r²SCAN+U relaxation (48 atoms, 20 k-points, spin-polarised, 8 steps): 1.9 min on 16 vCPUs (AMD EPYC).", "r²SCAN+U single point with band energies, 2 runs (48 atoms, 72 k-points, spin-polarised): 1.9 min (bands at 16 k-points) and 3.3 min (bands at 50 k-points) on 16 vCPUs (AMD EPYC).", "Together these used 12 vCPU-hours."]}}